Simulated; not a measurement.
{"series": "TiCl2* + H* → TiCl* + HCl*, on the clean faces of conductors", "what_changes": "the face", "about": "These values are gathered from the members' own records, and the series may have further members that aren't given here. A pair of members is compared in the methods that have both. The methods disagree on it if two put it in opposite orders, each by more than any stated margin, and it's otherwise too close to tell if one is within that margin. Signs are counted likewise. A percentage is null where the mean size is within the margin. Agreement between methods doesn't show that they're right.", "quantities": [{"quantity": "the reaction's energy, in eV", "methods_and_checks": ["Plane-wave PAW DFT. rev-vdW-DF2 made the structures and vibrations, from starts that learned potentials proposed, and r²SCAN+rVV10, optB88-vdW and RPBE are single points on those structures. optB88-vdW is close kin to rev-vdW-DF2, so their agreement shows little, and RPBE has no dispersion, so it binds large fragments too weakly. A star marks what is adsorbed. Each fragment is alone in its cell on a clean face, where a film that grows is crowded and rough. Energies are electronic, with no zero-point energy unless they say so. Against 9 binding energies of H, O and small molecules on Ru, Rh and Ir, derived from measurements, the mean absolute error was 0.33 eV (29% of the mean size) in rev-vdW-DF2, 0.49 (43%) in r²SCAN+rVV10, 0.33 (29%) in optB88-vdW and 0.29 (25%) in RPBE. In rev-vdW-DF2, all of them were too strong. RPBE's error is mostly that of NH₃ and two alkanes, which it binds too weakly or not at all. In rev-vdW-DF2, 7 differences between them of over 0.2 eV (0.61 on average) were 25% off, and 100% had the right sign. So rev-vdW-DF2 missed our pass mark (0.2 eV and 25%, with differences under 50% off and 85% right in sign). Trends between faces are barely tested. No measured case had a halogen, a precursor or a large ligand, or was on Mo or a compound. In all 26 whole reactions that were checked against tabulated enthalpies (of metal halides, carbonyls and RuO₄), all four methods put the way from the gaseous precursor to the film too far uphill, by a mean 1.6 to 1.9 eV a molecule (47% to 57% of the mean size). Their spread doesn't show this error, and how it's shared among the steps is unknown."], "members": [{"member": "Al₃Ti(110)", "rev-vdW-DF2": 1.96, "r²SCAN+rVV10": 1.99, "optB88-vdW": 2.0, "RPBE": 1.49}, {"member": "C49-TiSi₂(021)", "rev-vdW-DF2": 1.34, "r²SCAN+rVV10": 1.47, "optB88-vdW": 1.33, "RPBE": 0.96}, {"member": "C54-TiSi₂(111)", "rev-vdW-DF2": 1.22, "r²SCAN+rVV10": 1.3, "optB88-vdW": 1.23, "RPBE": 0.85}, {"member": "TiSi(210)", "rev-vdW-DF2": 2.37, "r²SCAN+rVV10": 2.29, "optB88-vdW": 2.37, "RPBE": 2.14}, {"member": "Ti₅Si₃(0001)", "note": "TiCl2* has no spin in r²SCAN+rVV10, which would make the slab a stronger magnet. Its energy includes rev-vdW-DF2's change with spin less the clean slab's, of -0.05 eV. TiCl2* had the program's warning on its electronic state: unconfirmed state. H* has no spin in r²SCAN+rVV10, which would make the slab a stronger magnet. Its energy includes rev-vdW-DF2's change with spin less the clean slab's, of -0.03 eV. H* had the program's warning on its electronic state: changed order, unconfirmed state. TiCl* has no spin in r²SCAN+rVV10, which would make the slab a stronger magnet. Its energy includes rev-vdW-DF2's change with spin less the clean slab's, of -0.07 eV. HCl* has no spin in r²SCAN+rVV10, which would make the slab a stronger magnet. Its energy includes rev-vdW-DF2's change with spin less the clean slab's, of -0.01 eV. HCl* had the program's warning on its electronic state: unconfirmed state.", "rev-vdW-DF2": 3.18, "r²SCAN+rVV10": 3.38, "optB88-vdW": 3.21, "RPBE": 2.97}, {"member": "γ-TiAl(110)", "note": "TiCl2* has a moment, but r²SCAN+rVV10 would make the whole slab a magnet. So that method ran without spin, and its energy includes rev-vdW-DF2's change with spin, of -0.02 eV. TiCl2* has a moment in RPBE that differs from rev-vdW-DF2's by over 2 μB, so that energy may include the slab's own magnetism. TiCl* has a moment, but r²SCAN+rVV10 would make the whole slab a magnet. So that method ran without spin, and its energy includes rev-vdW-DF2's change with spin, of -0.03 eV.", "rev-vdW-DF2": 2.45, "r²SCAN+rVV10": 2.65, "optB88-vdW": 2.47, "RPBE": 2.1}]}, {"quantity": "the barrier, as the rise from the reactants to the highest of them, the top and the products, in eV"}]}